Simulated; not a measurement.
{"formula": "BaSn2Te3", "space_group": "C2/c", "property": "relaxed structure and formation energy", "method": {"name": "r²SCAN+rVV10", "program": "our DFT code"}, "notes": ["A learned potential took the relaxation's first steps, and DFT finished it. No distortion of lower symmetry was looked for, except any that an order of spins or orbitals brings, so the crystal may be unstable against one.", "The values with spin–orbit coupling rest on a further run, with no atom moved. All the others leave it out. In our tests on six compounds, our DFT code and VASP differed by 0.01 eV per atom on average in the coupling's effect on the formation energy.", "The hull is built from a list of measured and predicted phases of these elements, in the same method. Most of those were relaxed by a learned potential and then loosely by DFT, which in a few left the potential's cell as it was.", "A label such as Te1 counts that element's sites, in the structure's order.", "The formation energy is relative to bcc Ba, grey Sn and trigonal Te.", "Our list of phases has no other structure of this formula, so none was compared.", "Without spin–orbit coupling, a narrow gap in r²SCAN+rVV10 of a compound of Sb, Te, Hg or Tl can be too wide as well as too narrow.", "With spin–orbit coupling a gap in r²SCAN+rVV10 is usually too narrow, so it needn't be nearer the real one than the gap without."], "values": {"formation_energy_eV_per_atom": -0.831, "energy_above_hull_meV_per_atom": 62, "cohesive_energy_eV_per_atom": 3.61, "band_gap_eV": 1.02, "gap_is_direct": false, "least_direct_gap_eV": 1.03, "density_g_per_cm3": 5.75, "volume_Å3_per_atom": 36.49, "magnetic_order": "none", "formation_energy_with_spin_orbit_eV_per_atom": -0.82, "band_gap_with_spin_orbit_eV": 0.91, "least_direct_gap_with_spin_orbit_eV": 0.91, "dimensions_of_bonding": 3, "is_polar": false, "nearest_neighbours_Å": {"Sn–Te": 3.02, "Ba–Te": 3.35}, "neighbours": {"Ba": "6 Te at 3.35 to 3.45 Å [BaTe₆ octahedron, angles 85 to 95°]", "Sn": "5 Te at 3.02 to 3.27 Å [SnTe₅ square pyramid; 1 more Te at 3.71 Å]", "Te1": "4 Sn (2 at 3.26 and 2 at 3.27 Å) and 2 Ba at 3.35 and 3.36 Å", "Te2": "3 Sn (1 at 3.02, 1 at 3.20 and 1 at 3.21 Å) and 2 Ba at 3.44 and 3.45 Å"}, "lowest_mixture_of_other_formulas": [{"formula": "SnTe", "space_group": "Fm-3m", "share_of_atoms": 0.667, "formation_energy_eV_per_atom": -0.283, "structure_is_from": "the Materials Project"}, {"formula": "BaTe", "space_group": "Fm-3m", "share_of_atoms": 0.333, "formation_energy_eV_per_atom": -2.114, "structure_is_from": "the Materials Project"}], "energy_above_that_mixture_meV_per_atom": 62}, "structure": {"cell": {"a": 14.81, "b": 6.715, "c": 9.277, "beta": 108.31}, "sites": [["Ba", "4e", 0, 0.0005, 0.25], ["Sn", "8f", 0.1631, 0.4735, 0.5821], ["Te", "4e", 0, 0.5001, 0.25], ["Te", "8f", 0.1809, 0.0252, 0.592]], "relaxed_in": "r²SCAN+rVV10", "before_relaxation": {"source": "a calculated one from the Alexandria database", "space_group": "C2/c", "cell": {"a": 14.952, "b": 6.797, "c": 9.377, "beta": 108.36}, "sites": [["Ba", "4e", 0, 0.001, 0.25], ["Sn", "8f", 0.163, 0.4719, 0.5821], ["Te", "4e", 0, 0.5006, 0.25], ["Te", "8f", 0.1809, 0.0242, 0.5919]]}}, "notes_on_the_results": {"notes": ["Through its 6 Te, Ba shares edges with 2 Ba and 6 Sn, and corners with 2 Ba (Ba–Te–Ba 180°) and 8 Sn. Through its 5 Te, Sn shares edges with 3 Ba and 4 Sn, and corners with 4 Ba and 4 Sn (Sn–Te–Sn 100 to 174°).", "No moments survive from a start with parallel spins.", "The band gap is indirect, from a point near k = (0, 0.57, 0) to a point near k = (0.03, 0.55, 0.02). At their nearest, the two edges' k-points lie 0.03 Å⁻¹ apart. The least direct gap lies at a point near k = (0, 0.55, 0). Here k is in the reciprocal axes of the conventional cell."], "on_the_method": {"known_error": "On compounds with a large volume per atom in our tests, it missed measured formation enthalpies by 0.06 eV per atom and volumes by 1.7% on average. Its competing phases and elements may have used any of our builds. Put on one zero, their energies agreed within 0.13 meV per atom in nine of ten, but about one magnetic run in fifty ended in another state."}}, "run_times": {"relaxation_and_ground_state": ["The learned potential PET-MAD, first guess at the structure, which DFT may not use (12 atoms): 10 s on 4 vCPUs (AMD EPYC).", "Our DFT code, r²SCAN+rVV10 single point, 2 runs (12 atoms): 4 s (15 k-points) and 14 s (30 k-points, spin-polarised) on 4 vCPUs (AMD EPYC).", "Our DFT code, r²SCAN+rVV10 relaxation, 2 runs (12 atoms): 15 s (108 k-points, 6 steps) and 16 s (30 k-points, 8 steps) on 16 vCPUs (AMD EPYC).", "Our DFT code, r²SCAN+rVV10 single point with band energies, 4 runs (12 atoms, 30 k-points): from 11 s (bands at 45 k-points) to 31 s (bands at 76 k-points) on 16 vCPUs, summing to 85 s.", "Our DFT code, r²SCAN+rVV10+SOC single point with band energies, 2 runs (12 atoms, 15 k-points): 16 s (bands at 12 k-points) and 28 s (with a search for the band edges over many further k-points) on 16 vCPUs (AMD EPYC).", "Together these used 45 vCPU-minutes."]}}